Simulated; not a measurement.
{"formula": "BaEu(OH)2Cl2", "space_group": "P3m1", "property": "refractive index and optical absorption", "method": {"name": "r²SCAN by independent particles, moved to HSE06's gap, without excitons, local fields, phonons or spin–orbit coupling", "program": "dft", "known_error": "We have no test on magnets, and in our tests on 54 other crystals with direct gaps over 1.2 eV, it missed the refractive index measured below the gap by 3% on average."}, "notes": ["The onsets share the error of HSE06's gap. In our tests on three rock-salt chalcogenides of divalent europium, HSE06's gap was 1 to 1.5 eV narrower than the measured one, and we have no test on its other compounds.", "The remaining notes are on the crystal's structure and ground state.", "r²SCAN can make the volume of a compound of divalent Eu 5% too small.", "Going by its formulas, the lowest mixture of competing phases holds more trivalent Eu than the crystal does. r²SCAN binds that ion too weakly, and so puts the crystal too low against that mixture, by up to about 40 meV per atom.", "r²SCAN puts europium's filled 4f states too high, so the real gap may be much wider than r²SCAN's.", "r²SCAN can choose the wrong magnetic order, or give one to a crystal that really has none."], "caution": "Some of these results are doubtful; see the notes after them.", "structure": {"cell": {"a": 4.28, "c": 10.07}, "sites": [["Ba", "1a", 0, 0, 0], ["Eu", "1b", "1/3", "2/3", 0.4994], ["O", "1c", "2/3", "1/3", 0.0762], ["O", "1c", "2/3", "1/3", 0.5573], ["H", "1c", "2/3", "1/3", 0.1722], ["H", "1c", "2/3", "1/3", 0.6532], ["Cl", "1a", 0, 0, 0.3207], ["Cl", "1b", "1/3", "2/3", 0.798]], "relaxed_in": "r²SCAN", "starting_structure": "a calculated one from the Open Quantum Materials Database"}, "values": {"refractive_index_at_long_wavelengths": 1.68, "electronic_permittivity": 2.82, "refractive_index_at_589_nm": 1.72, "refractive_index_at_589_nm_by_polarisation": {"across c": 1.72, "along c": 1.71}, "birefringence_at_long_wavelengths": 0.007, "birefringence_at_589_nm": 0.01, "abbe_number": null, "onset_of_direct_absorption_at_1_per_μm_eV": 3.15, "onset_above_band_gap_eV": 0.62, "onset_of_direct_absorption_at_10_per_μm_eV": 3.74, "direct_absorption_at_589_nm_per_μm": 0, "efficiency_of_an_ideal_solar_cell_0.5_μm_thick_by_direct_absorption_percent": 3.4}, "ground_state": {"method": "r²SCAN", "program": "dft", "energy_above_hull_meV_per_atom": 38, "magnetic_order": "ferromagnetic", "kind_of_order_is_decided_in_this_method": false}, "notes_on_the_results": {"notes": ["Every transition is moved up by 1.95 eV, which makes the least direct gap 2.61 eV, as in HSE06. The band gap in HSE06 is 2.53 eV, and without phonons nothing is absorbed between the two.", "The transition across r²SCAN's least direct gap, at Γ, is forbidden or nearly so: its Kane energy 2|p|²/m is under 0.01 eV. No transition at that point up to 3.0 eV higher has a mean Kane energy of 1 eV.", "Direct absorption that is under 1 per μm, but can still matter in a thick piece, begins at the least direct gap of 2.61 eV.", "Some polarisation reaches 1 per μm at 3.14 eV, and at 3.23 eV all of them do, a spread of 0.09 eV. By axis, it is first reached at 3.14 eV across c and 3.23 eV along c.", "Up to 10 eV, the mean ε₂, smoothed by 0.1 eV, has peaks of 0.94 at 3.8 eV, 0.53 at 5.3 eV and 0.31 at 6.9 eV.", "The mean index rises by 0.0363 from 656 to 486 nm, for an Abbe number of 19.8, which doesn't count, since the crystal absorbs at or near those wavelengths.", "Sunlight (AM1.5G) offers 5.8 mA/cm² above the band gap of 2.53 eV, of which a film 500 nm thick on a mirror, with no reflection at its front, absorbs 1.7 by direct transitions. With only the radiative loss of a perfect absorber with that gap, a film's efficiency would be 3.4%. That is as uncertain as the absorption near the edge.", "The shift exceeds the gap that it corrects, so the strength of the absorption near the edge is uncertain. Where that absorption is strong, the index is uncertain too, even at long wavelengths. In a magnet one shift for all transitions is crude, and those within an ion's own shell, which colour many such crystals, are missing. r²SCAN misplaces the f levels of Eu, so the transitions from or to them are unreliable.", "The remaining notes are on the crystal's structure and ground state.", "The magnetic order is undecided, since the lowest states are too close to rank with confidence.", "The gap depends on the order: in r²SCAN and on the same k-points, another state, with opposed spins and no net moment, has a gap that is 0.07 eV wider."]}, "run_times": {"this_property": ["HSE06 single point with band energies (8 atoms, 50 k-points, bands at 4 k-points, spin-polarised): 14 s on 16 vCPUs (AMD EPYC).", "r²SCAN single point with independent-particle optics (8 atoms, 576 k-points, 80 bands, k·p interpolation between the k-points, spin-polarised): 1.9 min on 4 vCPUs (Intel Xeon).", "r²SCAN single point with independent-particle optics (8 atoms, 576 k-points, 1 k-point for the optics, 29 empty bands, spin-polarised): 67 s on 16 vCPUs (Intel Xeon).", "Together these used 29 vCPU-minutes."]}}